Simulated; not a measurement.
{"series": "Permittivity and gap: a (100) superlattice of rutile TiO₂ and another oxide, with 3 and 1 planes of cations in turn, stress-free", "what_changes": "that oxide", "about": "These values are gathered from the members' own records, and the series may have further members that aren't given here. A pair of members is compared in the methods that have both. The methods disagree on it if two put it in opposite orders, each by more than any stated margin, and it's otherwise too close to tell if one is within that margin. Signs are counted likewise. A percentage is null where the mean size is within the margin. Agreement between methods doesn't show that they're right.", "quantities": [{"quantity": "1000 over the static permittivity normal to the layers", "methods_and_checks": ["DFT in VASP at 0 K, in small ordered cells, from structures that the learned potential PET-MAD proposed. Each functional has its own relaxations. A ferroelectric cell's permittivity is that of one frozen domain. So a dopant or strain that makes it more polar can lower it here, and yet raise it at room temperature, by bringing the Curie point nearer. No such permittivity has a check against measurements. Of the checks against measurements that bear on such cells, r²SCAN+rVV10 passed 1 and missed 2, as the members' records say. None was of a superlattice. Undoped rutile TiO₂ is much too soft here. Its permittivity in r²SCAN+rVV10 is about 270 along a and 440 along c, against a measured 90 and 167 at room temperature, and 115 and 251 at 4 K (Samara and Peercy). So it probably turns polar too readily with strain or dopants. In PBEsol even the stress-free crystal distorts, by its vibration at (½, ½, ¼), which the real one doesn't."], "members": [{"member": "GeO₂", "r²SCAN+rVV10": 20.2, "PBEsol": 17.7}, {"member": "HfO₂", "note": "By formal charges, its ions' shifts give a polarisation in µC/cm² of 16.6 in r²SCAN+rVV10, 22.2 in PBEsol and 13.2 in the LDA. Its own record lists a doubt.", "r²SCAN+rVV10": 14.9, "PBEsol": 15.6}, {"member": "SiO₂", "r²SCAN+rVV10": 21.3, "PBEsol": 20.4}, {"member": "SnO₂", "note": "By formal charges, its ions' shifts give a polarisation in µC/cm² of 7.2 in r²SCAN+rVV10, 15.7 in PBEsol and 0 in the LDA. Its own record lists a doubt.", "r²SCAN+rVV10": 24.7, "PBEsol": 24.9}, {"member": "ZrO₂", "note": "By formal charges, its ions' shifts give a polarisation in µC/cm² of 18.8 in r²SCAN+rVV10, 23.6 in PBEsol and 15.4 in the LDA. Its own record lists a doubt.", "r²SCAN+rVV10": 13.2, "PBEsol": 14.0}], "agreement": {"margin": 0.4, "all methods": {"on_each_member's_sign": {"agree": 5, "disagree": 0}, "on_each_pair's_order": {"agree": 10, "disagree": 0}}, "PBEsol against r²SCAN+rVV10": {"on_each_member's_sign": {"agree": 5, "disagree": 0}, "on_each_pair's_order": {"agree": 10, "disagree": 0}, "mean_difference": -0.34, "mean_absolute_difference_as_percent_of_the_mean_size": 5.4, "mean_absolute_difference_in_changes_between_members_as_percent_of_their_mean_size": 27.9}}}, {"quantity": "1000 over the mean static permittivity", "methods_and_checks": ["DFT in VASP at 0 K, in small ordered cells, from structures that the learned potential PET-MAD proposed. Each functional has its own relaxations. A ferroelectric cell's permittivity is that of one frozen domain. So a dopant or strain that makes it more polar can lower it here, and yet raise it at room temperature, by bringing the Curie point nearer. No such permittivity has a check against measurements. Of the checks against measurements that bear on such cells, r²SCAN+rVV10 passed 1 and missed 2, as the members' records say. None was of a superlattice. Undoped rutile TiO₂ is much too soft here. Its permittivity in r²SCAN+rVV10 is about 270 along a and 440 along c, against a measured 90 and 167 at room temperature, and 115 and 251 at 4 K (Samara and Peercy). So it probably turns polar too readily with strain or dopants. In PBEsol even the stress-free crystal distorts, by its vibration at (½, ½, ¼), which the real one doesn't."], "members": [{"member": "GeO₂", "r²SCAN+rVV10": 9.6, "PBEsol": 5.6}, {"member": "HfO₂", "note": "By formal charges, its ions' shifts give a polarisation in µC/cm² of 16.6 in r²SCAN+rVV10, 22.2 in PBEsol and 13.2 in the LDA. Its own record lists a doubt.", "r²SCAN+rVV10": 11.2, "PBEsol": 14.5}, {"member": "SiO₂", "r²SCAN+rVV10": 12.1, "PBEsol": 8.6}, {"member": "SnO₂", "note": "By formal charges, its ions' shifts give a polarisation in µC/cm² of 7.2 in r²SCAN+rVV10, 15.7 in PBEsol and 0 in the LDA. Its own record lists a doubt.", "r²SCAN+rVV10": 4.4, "PBEsol": 13.2}, {"member": "ZrO₂", "note": "By formal charges, its ions' shifts give a polarisation in µC/cm² of 18.8 in r²SCAN+rVV10, 23.6 in PBEsol and 15.4 in the LDA. Its own record lists a doubt.", "r²SCAN+rVV10": 11.6, "PBEsol": 14.0}], "agreement": {"margin": 0.3, "all methods": {"on_each_member's_sign": {"agree": 5, "disagree": 0}, "on_each_pair's_order": {"agree": 3, "disagree": 7}}, "PBEsol against r²SCAN+rVV10": {"on_each_member's_sign": {"agree": 5, "disagree": 0}, "on_each_pair's_order": {"agree": 5, "disagree": 5}, "mean_difference": 1.4, "mean_absolute_difference_as_percent_of_the_mean_size": 45.0, "mean_absolute_difference_in_changes_between_members_as_percent_of_their_mean_size": 186.2}}}, {"quantity": "the permittivity between fields of ±1 MV/cm normal to the layers", "methods_and_checks": ["DFT in VASP at 0 K, in small ordered cells, from structures that the learned potential PET-MAD proposed. Each functional has its own relaxations. Of the checks against measurements that bear on such cells, r²SCAN+rVV10 passed none and missed 1, as the members' records say. None was of a superlattice."], "members": [{"member": "GeO₂", "r²SCAN+rVV10": 49.9, "PBEsol": 55.9}, {"member": "HfO₂", "note": "Its own record lists a doubt.", "r²SCAN+rVV10": 66.8, "PBEsol": 63.4}, {"member": "SiO₂", "r²SCAN+rVV10": 47.0, "PBEsol": 49.0}, {"member": "SnO₂", "note": "Its own record lists a doubt.", "r²SCAN+rVV10": 40.6, "PBEsol": 40.1}, {"member": "ZrO₂", "note": "Its own record lists a doubt.", "r²SCAN+rVV10": 75.9, "PBEsol": 71.3}], "agreement": {"margin": 2.1, "all methods": {"on_each_member's_sign": {"agree": 5, "disagree": 0}, "on_each_pair's_order": {"agree": 9, "disagree": 0, "too_close_to_tell": 1}}, "PBEsol against r²SCAN+rVV10": {"on_each_member's_sign": {"agree": 5, "disagree": 0}, "on_each_pair's_order": {"agree": 10, "disagree": 0}, "mean_difference": -0.1, "mean_absolute_difference_as_percent_of_the_mean_size": 5.9, "mean_absolute_difference_in_changes_between_members_as_percent_of_their_mean_size": 29.4}}}, {"quantity": "the gap, in eV", "methods_and_checks": ["DFT in VASP at 0 K, in small ordered cells, from structures that the learned potential PET-MAD proposed. Each functional has its own relaxations, but for the hybrids and any G₀W₀, which are on the r²SCAN+rVV10 structures. Of the checks against measurements that bear on such cells, HSE06 passed 1 and missed none, as the members' records say. None was of a superlattice."], "members": [{"member": "GeO₂", "r²SCAN+rVV10": 2.01, "PBEsol": 1.6, "HSE06": 3.22, "dielectric-dependent hybrid": 2.97}, {"member": "HfO₂", "note": "Its own record lists a doubt.", "r²SCAN+rVV10": 2.51, "PBEsol": 2.18, "HSE06": 3.71, "dielectric-dependent hybrid": 3.49}, {"member": "SiO₂", "r²SCAN+rVV10": 1.89, "PBEsol": 1.5, "HSE06": 3.11, "dielectric-dependent hybrid": 2.9}, {"member": "SnO₂", "note": "Its own record lists a doubt.", "r²SCAN+rVV10": 2.3, "PBEsol": 2.05, "HSE06": 3.52, "dielectric-dependent hybrid": 3.3}, {"member": "ZrO₂", "note": "Its own record lists a doubt.", "r²SCAN+rVV10": 2.51, "PBEsol": 2.18, "HSE06": 3.69, "dielectric-dependent hybrid": 3.46}], "agreement": {"margin": 0.02, "all methods": {"on_each_member's_sign": {"agree": 5, "disagree": 0}, "on_each_pair's_order": {"agree": 9, "disagree": 0, "too_close_to_tell": 1}}, "PBEsol against r²SCAN+rVV10": {"on_each_member's_sign": {"agree": 5, "disagree": 0}, "on_each_pair's_order": {"agree": 9, "disagree": 0, "too_close_to_tell": 1}, "mean_difference": -0.342, "mean_absolute_difference_as_percent_of_the_mean_size": 15.2, "mean_absolute_difference_in_changes_between_members_as_percent_of_their_mean_size": 21.8}, "HSE06 against r²SCAN+rVV10": {"on_each_member's_sign": {"agree": 5, "disagree": 0}, "on_each_pair's_order": {"agree": 9, "disagree": 0, "too_close_to_tell": 1}, "mean_difference": 1.21, "mean_absolute_difference_as_percent_of_the_mean_size": 53.7, "mean_absolute_difference_in_changes_between_members_as_percent_of_their_mean_size": 5.7}, "dielectric-dependent hybrid against r²SCAN+rVV10": {"on_each_member's_sign": {"agree": 5, "disagree": 0}, "on_each_pair's_order": {"agree": 9, "disagree": 0, "too_close_to_tell": 1}, "mean_difference": 0.98, "mean_absolute_difference_as_percent_of_the_mean_size": 43.7, "mean_absolute_difference_in_changes_between_members_as_percent_of_their_mean_size": 9.2}}}]}